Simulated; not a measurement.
{"formula": "Eu3NbO6", "space_group": "P2_1/c", "property": "refractive index and optical absorption", "method": {"name": "r²SCAN by independent particles, moved to HSE06's gap, without excitons, local fields, phonons or spin–orbit coupling", "program": "dft"}, "notes": ["Coordinates of k are in the reciprocal axes of the conventional cell.", "The remaining notes are on the crystal's structure and ground state.", "r²SCAN can make the volume of a compound of divalent Eu 5% too small.", "r²SCAN puts europium's filled 4f states too high, so the real gap may be much wider than r²SCAN's.", "r²SCAN can choose the wrong magnetic order, or give one to a crystal that really has none."], "caution": "Some of these results are doubtful; see the notes after them.", "structure": {"cell": {"a": 5.75, "b": 6.009, "c": 10.078, "beta": 124.76}, "sites": [["Eu", "2a", 0, 0, 0], ["Eu", "4e", 0.2633, 0.0567, 0.7456], ["Nb", "2d", 0.5, 0, 0.5], ["O", "4e", 0.1573, 0.0508, 0.274], ["O", "4e", 0.2732, 0.6786, 0.0546], ["O", "4e", 0.3983, 0.2233, 0.07]], "relaxed_in": "r²SCAN", "starting_structure": "a calculated one from the Materials Project"}, "values": {"refractive_index_at_589_nm": null, "onset_of_direct_absorption_at_1_per_μm_eV": null}, "ground_state": {"method": "r²SCAN", "program": "dft", "energy_above_hull_meV_per_atom": 0, "magnetic_order": "ferromagnetic", "kind_of_order_is_decided_in_this_method": false}, "notes_on_the_results": {"notes": ["The unshifted direct gap is under 0.15 eV. The dipoles grow as one over that gap, and a shift doesn't shrink them, so the absorption near the edge can be far too high. So none of the figures in these notes is given as a value.", "Optical spectrum by independent particles, in the DFT code with r²SCAN, without excitons, local fields, phonons or spin–orbit coupling. Every transition is moved up by 0.31 eV, which makes the least direct gap 0.38 eV, as in HSE06. That is also its band gap, to within 0.02 eV.", "The transition across r²SCAN's least direct gap, at the zone-boundary point k = (0.5, 0, 0), is forbidden or nearly so: its Kane energy 2|p|²/m is under 0.01 eV. No transition at that point up to 3.0 eV higher has a mean Kane energy of 1 eV. But absorption is strong just above that gap, from transitions at other k-points, so this one doesn't describe the edge, which is given no Kane energy.", "Averaged over polarisations, absorption reaches 1 per μm (10⁴ cm⁻¹) at 0.38 eV, which is 0.01 eV above the band gap of 0.37 eV, and 10 per μm at 0.39 eV. At 589 nm (2.10 eV) it is 15 per μm.", "The polarisations' onsets lie close together: their spread, from where one reaches 1 per μm to where all do, is 0.01 eV.", "Up to 7 eV, the mean ε₂ has peaks of 32 at 0.4 eV, 3.0 at 2.1 eV, 1.4 at 4.1 eV and 6.0 at 5.6 eV.", "With the ions held, the mean permittivity is 18.54 in the static limit, for a long-wave index of 4.31 and a birefringence of 2.246. At 589 nm the mean refractive index is 2.24 (2.20 at 3° from c, 2.19 along b and 2.34 nearly perpendicular to the bc plane), with a birefringence of 0.145. That photon's energy lies above the direct gap, so the index there is the real part of a complex one, and can change fast with the wavelength. The mean index doesn't rise from 656 nm to 486, where it is 2.46 and 1.82, so it has no Abbe number.", "Sunlight (AM1.5G) offers 67.3 mA/cm² above the band gap of 0.37 eV, of which a film 500 nm thick on a mirror, with no reflection at its front, absorbs 55.8. With only the radiative loss of a perfect absorber with that gap, the film's efficiency would be 6.5%.", "The shift exceeds the gap that it corrects, so the strength of the absorption near the edge is uncertain. In a magnet one shift for all transitions is crude, and those within an ion's own shell, which colour many such crystals, are missing. r²SCAN misplaces the f levels of Eu, so the transitions from or to them are unreliable.", "The remaining notes are on the crystal's structure and ground state.", "Its Eu has a moment of about 6 μB, which marks it as trivalent, or nearly so. The real trivalent ion has no moment in its ground state, since its orbital moment, which is left out here, cancels its spin. r²SCAN also puts its one empty majority-spin 4f level at or just above the Fermi level, which closes any real gap or makes it far too narrow.", "The magnetic order is undecided, since the lowest states are too close to rank with confidence."], "on_the_method": {"known_error": "Our tests don't cover a spectrum that fails its checks."}}, "run_times": {"this_property": ["HSE06 single point with band energies, 3 runs (20 atoms, 24 k-points, spin-polarised): from 22 min (bands at 5 k-points) to 77 min (bands at 9 k-points) on 16 vCPUs (AMD EPYC), summing to 2.0 h.", "PBEsol+U single point (20 atoms, 8 k-points, spin-polarised): 39 s on 4 vCPUs (AMD EPYC).", "PBEsol+U search for the lowest filling of the orbitals (20 atoms, 8 k-points, spin-polarised, light settings): 5.1 min on 4 vCPUs (AMD EPYC).", "PBEsol+U single point (20 atoms, 8 k-points, spin-polarised): 13 s on 4 vCPUs (AMD EPYC).", "r²SCAN single point with independent-particle optics, with its SCF unconverged, 2 runs (20 atoms, 300 k-points, spin-polarised): 8.1 min (1 k-point for the optics, 106 empty bands) and 8.2 min (143 empty bands) on 16 vCPUs (AMD EPYC).", "r²SCAN single point with independent-particle optics, 2 runs (20 atoms, 300 k-points, spin-polarised): 11 min (1 k-point for the optics, 106 empty bands) and 38 min (143 empty bands) on 32 vCPUs (Intel Xeon).", "Together these used 63 vCPU-hours."]}}